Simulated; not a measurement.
{"formula": "RbTmO2", "space_group": "R-3m", "property": "point defect", "of": {"defect": "Ba on Rb's site"}, "method": {"name": "r²SCAN supercell at one k-point, searched from several starting structures in PBEsol, corrected for its size, and set against HSE06's band edges", "program": "VASP 6.6.1, with our DFT code for the band edges and the permittivity, and pydefect 0.10.1 for the correction"}, "notes": ["Charges from +1 to −3 were calculated, in a supercell of 48 atoms whose images lie 9.6 Å apart. There, at one mean-value k-point, away from Γ, VASP relaxed 18 defect structures with PBEsol, and then, with r²SCAN, the best at each charge that the defect held. A relaxation stops, often at its first step in the second functional, once it is predicted to gain under 4 meV more in the first or 8 meV in the second, and that gain is counted. One that runs out of steps may have up to 50 meV left. The size correction (after Kumagai and Oba) uses a static permittivity of 9.8 to 15.9 by axis.", "Aligned by the mean electrostatic potential, HSE06's valence-band top lies 0.73 eV below r²SCAN's, and its conduction-band bottom 0.29 eV above r²SCAN's, whose gap is 4.14 eV with the supercell's settings. The 4f electrons of Tm are held in the core, so any band edge, level or trapping that they would bring is left out. Unless it is said below, a deep level stays put while those edges move, so its depth changes by that edge's shift.", "The remaining notes are on the crystal's structure and ground state.", "Tm is calculated as trivalent, with its 4f electrons held in the core, so their moment and levels are left out. Its PAW file is pslibrary's, regenerated with an added f projector that was set by agreement with VASP.", "Tm's empty 4f level may really lie below the conduction band, and narrow the gap.", "The gap in r²SCAN is usually too narrow, unless a real 4f level lies inside it."], "caution": "Some of these results are doubtful; see the notes after them.", "structure": {"cell": {"a": 3.413, "c": 19.455}, "sites": [["Rb", "3a", 0, 0, 0], ["Tm", "3b", 0, 0, 0.5], ["O", "6c", 0, 0, 0.2244]], "relaxed_in": "r²SCAN", "starting_structure": "a measured one from the Crystallography Open Database"}, "values": {"host_band_gap_eV": 5.16, "stable_charges": [1, 0], "further_charges_may_be_stable": true, "transition_levels": [{"charges": "+1/0", "above_valence_band_eV": null, "below_conduction_band_eV": null}], "formation_energy_with_fermi_level_at_valence_band_top_eV": {"+1": -2.58, "0": null}, "formation_energy_with_fermi_level_in_mid_gap_eV": 0.0, "growth_for_these_energies": {"favours_the_defect": "most", "chemical_potentials_from_elements_at_0_K_eV": {"Ba": -1.49, "Rb": 0.0}, "in_equilibrium_with": ["elemental Rb", "solid BaTm₂O₄ from the Materials Project"]}, "unpaired_electrons": {"+1": 0, "0": 1}}, "ground_state": {"method": "r²SCAN", "program": "our DFT code", "energy_above_hull_meV_per_atom": 0, "magnetic_order_without_4f_moments": "none"}, "notes_on_the_results": {"notes": ["It isn't known whether the defect can turn negative.", "At a charge of +1, it has 6 O at 2.78 Å and 6 Rb at 3.48 to 3.51 Å, where Rb had 6 O at 2.89 Å and 6 Rb at 3.41 Å. At a charge of 0 the defect has the localised electron. 35% of its orbital is on one Ba, with 12% in all on two Rb nearby. The Ba's 6 bonds to O, of 2.78 Å, lengthen by between 0.05 and 0.08 Å.", "The following capture's numbers are only for information, and aren't settled, since the energy of one of its two charges isn't. At a charge of 0 the defect can capture a hole from the valence-band top, which frees 4.29 eV. The atoms then move, by 1.4 amu^½ Å in mass-weighted distance, and give 0.61 eV to phonons, so the emission peaks at 3.68 eV. Of that relaxation, 0.42 eV is the correction for the cell's size, mostly for the ions' polarisation beyond it. The motion and its forces are only those within the cell. By the forces that set off that motion, the phonons' mean energy is 46 meV, and so the Huang–Rhys factor is 13. That makes the band 0.39 eV wide at half its height in the cold, and 0.47 eV at 300 K. The two states' parabolas cross 5.5 eV up, which is the classical barrier to capture without light. Any error in HSE06's gap passes into these energies.", "At a charge of −1 the extra electrons spread widely from each of the search's usual starting structures that settled in PBEsol, whose conduction band lies too low. So four distorted starting structures were relaxed again at a k-point where that band lies 0.32 eV higher. The lowest structure that kept those electrons localised gave no such state back at the usual k-point, with its atoms held. A DX centre isn't ruled out.", "At a charge of 0 the electron is loosely trapped. In our tests such ones came out up to 1.1 eV deeper than in HSE06, so that charge's energy and levels aren't settled.", "These numbers aren't settled, and are only for information. With the Fermi level at the valence-band top, the formation energy came out at 1.72 eV at a charge of 0. A localised carrier's energy is from an orbital of the distorted cell without it, and moves with its band edge from r²SCAN to HSE06. Counted from the valence-band top, the runs put the level (+1/0) at 4.29 eV.", "O₂ is taken as no richer than at 1000 K and 1 bar, and all else is at 0 K. With the Fermi level less than 2.58 eV above the valence-band top its energy is below zero, so it would form until it had pushed the Fermi level back.", "Only the nearest neighbours are listed, so longer bonds may be left out. HSE06 often makes so wide a gap too narrow, by a few tenths of an eV or, in the widest, by over 2 eV, so levels may lie further from one edge or both than is given, and one just inside the true gap may be missed. The edges' error also passes into the formation energies of charged states, and of those with a shallow or localised carrier.", "Another form of this crystal is 2 meV per atom lower, so this one may be unstable to a distortion that this supercell can't hold."], "on_the_method": {"known_error": "Twenty donors' levels were 0.15 eV from measured ones on average, but the seven deeper than 0.1 eV were 0.4 off and the worst 1.4; formation energies were 0.5 eV off for Schottky and Frenkel pairs, nearly all in halides, and a like calculation of neutral oxygen vacancies was 0.8 eV off."}}, "run_times": {"this_property": ["Our DFT code, r²SCAN single point (4 atoms, 196 k-points): 5 s on 4 vCPUs (Intel Xeon).", "Our DFT code, HSE06 single point with band energies (4 atoms, 100 k-points, bands at 1 k-point): 30 s on 16 vCPUs (Intel Xeon).", "Our DFT code, r²SCAN single point with band energies (4 atoms, 432 k-points, bands at 4 k-points): 6 s on 4 vCPUs (Intel Xeon).", "Our DFT code, r²SCAN DFPT Γ-point phonons, permittivity and Born charges with their ground state (4 atoms, 196 k-points, 256-point k-mesh for the field's response in a reduced basis, 672-point k-mesh for the sum of the electric susceptibility): 2.7 min on 4 vCPUs (Intel Xeon).", "pydefect, finite-size charge corrections, 27 runs: 1 to 4 s each on 4 vCPUs (AMD EPYC), summing to 65 s.", "Its runs, timed or not, include those on the perfect crystal, and any on an element, but not those behind its hull of competing phases."]}}